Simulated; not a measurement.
{"formula": "HfFe4Ag", "space_group": "F-43m", "property": "plasma frequency and Fermi velocity", "method": {"name": "r²SCAN", "program": "The DFT code and BoltzTraP2 26.3.1", "known_error": "In our tests on 28 metals, its plasma frequencies missed the measured ones by 13% in the median and were mostly too high, most of all in the magnets Fe and FeSn, at 1.7 and 2.6 times the measured."}, "notes": ["BoltzTraP2 interpolated the bands from 84 irreducible k-points. The sums over the Fermi surface are at 300 K, without spin–orbit coupling. The plasma frequency is Drude's, unscreened. All electrons are taken to have one mean free path λ, which isn't calculated. Correlations that make electrons heavier are left out.", "These are the figures of the magnetic order that is given, and can change much with that order.", "The remaining notes are on the crystal's structure and ground state.", "r²SCAN puts the magnetic metals Cr, Fe and Co too low in energy beside many of their compounds, so one that has been made can seem unstable, most of all where that element is among its competing phases.", "r²SCAN can give a metal moments that are too large, or that the real one lacks, and can choose the wrong order."], "structure": {"cell": {"a": 6.966}, "sites": [["Hf", "4a", 0, 0, 0], ["Fe", "16e", 0.6263, 0.6263, 0.6263], ["Ag", "4c", 0.25, 0.25, 0.25]], "relaxed_in": "r²SCAN", "starting_structure": "a calculated one from the Alexandria database"}, "values": {"plasma_frequency_eV": 3.52, "rms_fermi_velocity_1e5_m_per_s": 4.72, "resistivity_times_mean_free_path_1e-16_ohm_m2": 21.3, "spin_polarisation_of_current_percent": 68}, "ground_state": {"method": "r²SCAN", "program": "dft", "energy_above_hull_meV_per_atom": 131, "magnetic_order": "ferrimagnetic"}, "notes_on_the_results": {"notes": ["The mean plasma frequency is 3.23 eV for the majority spin and 1.41 eV for the minority spin, which add in squares. In these sums the two spins have 0.17 and 0.13 states per eV and atom, with root-mean-square velocities of 5.73 and 2.88 × 10⁵ m/s. With one relaxation time, the current's spin polarisation is 68%, in favour of the majority spin."]}, "run_times": {"this_property": ["r²SCAN single point with band energies, 2 runs (6 atoms, 1,024 k-points, spin-polarised): 17 s (bands at 84 k-points) and 27 s (bands at 45 k-points) on 4 vCPUs.", "r²SCAN single point with band energies (6 atoms, 1,024 k-points, bands at 320 k-points, spin-polarised): 25 s on 16 vCPUs (Intel Xeon).", "BoltzTraP2, band interpolation and Boltzmann transport, 2 runs (6 atoms): 10 s (9 bands, 45 irreducible k-points) and 15 s (10 bands, 84 irreducible k-points) on 4 vCPUs (AMD EPYC).", "Together these used 11 vCPU-minutes."]}}